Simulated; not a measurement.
{"formula": "Na(H2S)(SeH)", "space_group": "C2/m", "property": "relaxed structure and formation energy", "method": {"name": "r²SCAN+rVV10", "program": "dft", "known_error": "On molecular and organic crystals with hydrogen in our tests, none with a Hubbard U, it put 14 formation energies 0.1 eV per atom below their measured enthalpies, and made volumes 5% too small, on average. Its competing phases and elements may have used any of our builds. Put on one zero, their energies agreed within 0.13 meV per atom in nine of ten, but about one magnetic run in fifty ended in another state."}, "notes": ["A learned potential took the relaxation's first steps, and DFT finished it. No distortion of lower symmetry was looked for, except any that an order of spins or orbitals brings, so the crystal may be unstable against one.", "The hull is built from a list of measured and predicted phases of these elements, in the same method. Most of those were relaxed by a learned potential and then loosely by DFT, which in a few left the potential's cell as it was.", "The formation energy leaves out zero-point energy, which matters with so much hydrogen.", "A label such as H1 counts that element's sites, in the structure's order.", "Our list of phases has no other structure of this formula, so none was compared.", "The gap in r²SCAN+rVV10 is typically 20 to 30% too narrow, by our tests."], "structure": {"cell": {"a": 10.873, "b": 11.009, "c": 4.944, "beta": 111.56}, "sites": [["Na", "4g", 0, 0.1658, 0], ["H", "4i", 0.245, 0, 0.9173], ["H", "8j", 0.1009, 0.3677, 0.5986], ["Se", "4i", 0.2209, 0, 0.1908], ["S", "4h", 0, 0.2832, 0.5]], "relaxed_in": "r²SCAN+rVV10", "before_relaxation": {"source": "a calculated one, made by putting other elements into a structure from the Materials Project or the Crystallography Open Database and relaxing it with the learned potential PET-OMat", "space_group": "C2/m", "cell": {"a": 10.601, "b": 12.311, "c": 4.558, "beta": 110.42}, "sites": [["Na", "4g", 0, 0.1511, 0], ["H", "4i", 0.2546, 0, 0.9503], ["H", "8j", 0.103, 0.3659, 0.5842], ["Se", "4i", 0.2252, 0, 0.2462], ["S", "4h", 0, 0.2892, 0.5]]}}, "values": {"formation_energy_eV_per_atom": -0.387, "energy_above_hull_meV_per_atom": 54, "cohesive_energy_eV_per_atom": 2.71, "band_gap_eV": 3.43, "gap_is_direct": false, "least_direct_gap_eV": 3.45, "density_g_per_cm3": 1.65, "volume_Å3_per_atom": 22.93, "magnetic_order": "none", "dimensions_of_bonding": 1, "is_polar": false, "nearest_neighbours_Å": {"H–S": 1.38, "H–Se": 1.47, "Na–S": 2.79}, "neighbours": {"Na": "2 S at 2.79 Å and 2 Se at 2.89 Å [NaS₂Se₂ tetrahedron, angles 102 to 125°]", "H1": "1 Se at 1.47 Å, facing 1 Se at 3.50 Å (Se–H···Se 167°, beyond van der Waals contact)", "H2": "1 S at 1.38 Å, facing 1 Se at 2.34 Å (S–H···Se 174°)", "Se": "1 H at 1.47 Å and 2 Na at 2.89 Å (Na–Se–Na 78°)", "S": "2 H at 1.38 Å (95° apart) and 2 Na at 2.79 Å (Na–S–Na 125°)"}, "shortest_distances_of_other_pairs_Å": {"Na–Na": 3.65}, "lowest_mixture_of_other_formulas": [{"formula": "H2S", "space_group": "Pbcm", "share_of_atoms": 0.5, "formation_energy_eV_per_atom": -0.175, "structure_is_from": "the Materials Project"}, {"formula": "NaSeH", "space_group": "P2_1/m", "share_of_atoms": 0.5, "formation_energy_eV_per_atom": -0.706, "structure_is_by_analogy": true}], "energy_above_that_mixture_meV_per_atom": 54}, "notes_on_the_results": {"notes": ["Through its 2 Se and 2 S, Na shares an edge with 1 Na, and corners with 2 Na (Na–S–Na 125°).", "The strongest bonds, judged by their lengths, form chains, and the shortest contact between those is H–Se at 2.34 Å. Between atoms other than H it is Se–S at 3.72 Å.", "The formation energy is relative to bcc Na, H₂ molecules, trigonal Se and orthorhombic S₈.", "No moments survive from a start with parallel spins.", "The band gap is indirect, from the zone-boundary point k = (0.5, 0.5, 0) to Γ. The least direct gap lies at Γ. Here k is in the reciprocal axes of the conventional cell."]}, "run_times": {"relaxation_and_ground_state": ["The learned potential PET-MAD, first guess at the structure, which DFT may not use (12 atoms): 14 s on 4 vCPUs (Intel Xeon).", "r²SCAN+rVV10 single point (12 atoms, 36 k-points, spin-polarised): 8 s on 4 vCPUs (AMD EPYC).", "r²SCAN+rVV10 relaxation, 3 runs (12 atoms): from 7 s (36 k-points, 2 steps) to 15 s (36 k-points, 13 steps) on 16 vCPUs (Intel Xeon), summing to 32 s.", "r²SCAN+rVV10 single point with band energies (12 atoms, 36 k-points, bands at 64 k-points): 7 s on 16 vCPUs (Intel Xeon).", "r²SCAN+rVV10 single point with band energies (12 atoms, 36 k-points, bands at 13 k-points): 5 s on 4 vCPUs (AMD EPYC).", "Together these used 12 vCPU-minutes."]}}